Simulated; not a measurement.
{"formula": "ScAlCO", "space_group": "P6_3mc", "property": "Seebeck coefficient against doping and temperature", "of": {"carriers": "electrons"}, "method": {"name": "Boltzmann equation at a constant relaxation time, on r²SCAN's bands with spin–orbit coupling", "program": "The DFT code and BoltzTraP2 26.3.1", "known_error": "In our only tests with gaps over 1 eV in r²SCAN, on three oxides and TiCoSb, whose gaps reach 2.2 eV, it fell short of all 14 measured coefficients, typically by a third. Our checks add no k-points between the lines that a note describes, so a value can occasionally be off by several times what they show, above all where many bands cross near an edge, as in a supercell."}, "notes": ["Each mass is that of one parabolic band with as many electrons and the same conductivity or Seebeck coefficient.", "The values without an axis are for grains of all orientations side by side.", "While one sign of carrier conducts, the coefficient depends on how the relaxation time changes with energy, and not on its length. The second set of values has scattering in proportion to the density of states, which in doped crystals missed measurements by more, nearly always falling short, and sometimes had the wrong sign.", "Doping only moves the Fermi level in the static crystal's bands, which is crude at 10²¹ per cm³. Phonon drag and polarons are left out, and whether the crystal can be so doped or so heated isn't calculated.", "The remaining notes are on the crystal's structure and ground state.", "The gap in r²SCAN is typically 20 to 30% too narrow, by our tests."], "caution": "Some of these results are doubtful; see the notes after them.", "values": {"net_doping_per_cm3": [1e+18, 1e+19, 1e+20, 1e+21], "seebeck_coefficient_microvolt_per_K": {"300 K": [-584, -386, -199, -70], "600 K": [-685, -487, -292, -127], "900 K": [-742, -545, -348, -167]}, "seebeck_coefficient_with_scattering_by_density_of_states_microvolt_per_K": {"300 K": [-531, -334, -150, -29], "600 K": [-622, -424, -231, -76], "900 K": [-679, -482, -287, -117]}, "seebeck_coefficient_by_axis_microvolt_per_K": {"a": {"300 K": [-585, -388, -200, -72], "600 K": [-688, -490, -296, -130], "900 K": [-746, -548, -352, -170]}, "c": {"300 K": [-572, -374, -185, -40], "600 K": [-651, -453, -257, -79], "900 K": [-693, -496, -298, -111]}}, "conductivity_over_relaxation_time_1e18_per_ohm_m_s": {"300 K": [0.043, 0.43, 4.3, 39], "600 K": [0.041, 0.41, 4.0, 37], "900 K": [0.038, 0.38, 3.8, 36]}, "conductivity_over_relaxation_time_by_axis_1e18_per_ohm_m_s": {"a": {"300 K": [0.059, 0.59, 5.8, 54], "600 K": [0.056, 0.56, 5.6, 53], "900 K": [0.053, 0.53, 5.3, 51]}, "c": {"300 K": [0.012, 0.12, 1.2, 7.9], "600 K": [0.0096, 0.096, 0.92, 6.5], "900 K": [0.0074, 0.074, 0.72, 5.4]}}, "undoped_seebeck_coefficient_microvolt_per_K": {"900 K": -155}, "undoped_seebeck_coefficient_with_scattering_by_density_of_states_microvolt_per_K": {"900 K": -22}, "undoped_seebeck_coefficient_by_axis_microvolt_per_K": {"a": {"900 K": -148}, "c": {"900 K": -266}}, "undoped_conductivity_over_relaxation_time_1e18_per_ohm_m_s": {"900 K": 0.0016}, "undoped_conductivity_over_relaxation_time_by_axis_1e18_per_ohm_m_s": {"a": {"900 K": 0.0022}, "c": {"900 K": 0.00028}}, "undoped_carriers_of_each_sign_per_cm3": {"900 K": 2.4e+16}, "fermi_level_above_the_conduction_band_bottom_eV": {"300 K": [-0.11, -0.05, 0.02, 0.16], "600 K": [-0.28, -0.16, -0.03, 0.14], "900 K": [-0.47, -0.29, -0.11, 0.11]}, "conductivity_mass_in_electron_masses": {"300 K": [0.65, 0.65, 0.66, 0.73], "600 K": [0.69, 0.7, 0.7, 0.75], "900 K": [0.74, 0.74, 0.75, 0.79]}, "seebeck_mass_in_electron_masses": {"300 K": [2.0, 2.0, 2.0, 2.4], "600 K": [2.2, 2.2, 2.2, 2.4], "900 K": [2.3, 2.3, 2.3, 2.4]}, "highest_power_factor_over_relaxation_time_1e10_W_per_m_K2_s": {"300 K": 19, "600 K": 60, "900 K": 100}, "doping_at_that_power_factor_per_cm3": {"300 K": 4e+20, "600 K": 1e+21, "900 K": 1e+21}, "seebeck_coefficient_at_that_power_factor_microvolt_per_K": {"300 K": -115, "600 K": -127, "900 K": -167}, "gap_of_these_bands_eV": 1.5}, "structure": {"cell": {"a": 3.245, "c": 10.177}, "sites": [["Sc", "2b", "1/3", "2/3", 0], ["Al", "2a", 0, 0, 0.2167], ["C", "2b", "1/3", "2/3", 0.6381], ["O", "2a", 0, 0, 0.3932]], "relaxed_in": "r²SCAN", "starting_structure": "a calculated one from the Materials Project"}, "ground_state": {"method": "r²SCAN", "program": "dft", "energy_above_hull_meV_per_atom": 0, "magnetic_order": "none"}, "notes_on_the_results": {"notes": ["The bands have a gap of 1.50 eV, against a gap of 1.51 eV without spin–orbit coupling.", "Within 0.3 eV of their bottom, the conduction bands have minima at M (3 valleys) and at L (3 valleys, with one spin, 0.13 eV higher). Valleys with a barrier of under 15 meV between them count as one. Where the coupling parts the spins, a valley that is named for a point may lie beside it. Where two bands cross, the interpolation can make the crossing look like a valley.", "The sums count the calculated bands' states within 1.2 eV of the band edges, with BoltzTraP2's limit on the Fermi function's argument (fd._FD_XMAX) set to 60. For the second set, our script finds the mean squared velocity at each energy in bins of 0.005 meV, on up to eight randomly shifted k-meshes.", "BoltzTraP2 interpolated the bands from 285 k-points that symmetry leaves distinct, and misses further points near the edges by about 2 meV. The crystal's lattice planes lie up to 10.2 Å apart, so each k-point near a band edge was put on a line of 16 across the zone, at right angles to those planes. As a check, the sums were repeated with lines of half as many, and with a Fourier series that is smoother from one line to the next, each time with other random shifts. That changes the given tables of Seebeck coefficients and conductivities by 4% or less, with a coefficient's size taken as at least 86 μV/K and at most 500.", "The undoped values hang on the gap, and the coefficient above all on the assumption that electrons and holes have the same relaxation time. At 900 K they hold only for a perfect crystal, since a real one's defects can outnumber so few carriers. At 300 and 600 K so few carriers cross the gap that they aren't given.", "The highest power factor is sought among the dopings of 10¹⁷ to 10²¹ per cm³ that give the coefficient the carriers' own sign, and leave the Fermi level within 0.5 eV of the gap. At 600 and 900 K it is still rising at one of those limits."]}, "run_times": {"this_property": ["r²SCAN+SOC single point with band energies, 3 runs (8 atoms, 147 k-points): from 7 s (bands at 57 k-points) to 12 s (bands at 97 k-points) on 16 vCPUs (AMD EPYC), summing to 26 s.", "r²SCAN+SOC single point with band energies (8 atoms, 147 k-points, bands at 128 k-points): 67 s on 4 vCPUs (Intel Xeon).", "BoltzTraP2, band interpolation and Boltzmann transport, 3 runs (8 atoms, 14 bands): from 18 s (285 irreducible k-points) to 19 s (205 irreducible k-points) on 4 vCPUs (AMD EPYC), summing to 55 s.", "BoltzTraP2, band interpolation and search for valleys (8 atoms, 14 bands, 163 irreducible k-points): 7 s on 4 vCPUs (AMD EPYC).", "Together these used 16 vCPU-minutes."]}}